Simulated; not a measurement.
{"property": "cleavage", "host": "Be", "host_structure": "hcp", "plane": "(0 1 -1 2)", "series": ["The cleavage of hcp Be", "The cleavage of hcp crystals on (0 1 -1 2)"], "definition": "The work of separation is the energy to part the crystal at a cut, per unit area, and so is the sum of the two new faces' energies. The rigid one moves the two sides apart with no atom relaxed, and the traction is its slope with the opening. The cut is the one with the lowest relaxed work that was found in the plane's own cell, and the lowest work also counts any wider cell that was searched. Griffith's toughness is the stress intensity at which a sharp mode-I crack on this plane releases the lowest work, by anisotropic elasticity in plane strain. It is given as a range over the directions of the crack's front. It leaves out lattice trapping and plastic flow, so a ductile metal's real toughness is far higher. The z axis is the plane's normal, so a slab's upper face is (0 1 -1 2).", "method": "r²SCAN in VASP 6.6.1 (a patched build), on 24 atoms that are 15.8 Å thick, in a cell of 2.26 × 5.30 Å, with about 12.5 Å of vacuum once they're apart. The learned potential PET-MAD ranked 4 cuts of the plane's own cell, and searched the lowest for other forms, in 98 relaxations from shakes and bursts of heat. It searched 3 doubled cells likewise, for reconstructions and stepped cuts, in 266 more. r²SCAN then relaxed the starts that are listed, and every value and structure here is DFT's. No atom was added or removed, and a reconstruction of a longer period would be missed. Proposed forms in which a layer peels off, or a whole dense plane of a clean face slides onto other sites, were left out, since in a metastable crystal they begin another phase. The slab's middle, with 6 of its atoms, was held as in the crystal. The rest was relaxed on 180 k-points, and the energy is on 484 k-points, with Methfessel–Paxton smearing of 0.4 eV and, where its faces differ, a dipole correction. A relaxation had that only if the slab has a gap and its two vacuum levels differ by over 1 eV. The closed cell has the same points in the plane, and its cut was opened by lengthening its third vector, with fewer points along that as it opens, which can move the curve's tail by up to 3% of the work. All values are from plane waves to 600 eV and the PAW dataset Be. Stresses were corrected for the basis's Pulay stress. The clean cells were run without spin. PBEsol, RPBE and r²SCAN+rVV10 repeated the key energies, and the traction at r²SCAN's peak, as single points on its structures, strained to their own lattices, but for r²SCAN+rVV10, which is on r²SCAN's. The other functionals had the starting moments of r²SCAN's magnetic states, and tried no others. Bader's charges aren't given, since this crystal's density seems to have maxima between its atoms, each of which critic2 gives to one neighbour by chance. Neighbours are listed out to 2.70 Å, or to 1.22 times the nearest one's distance if that is more, and gaps are those on the k-mesh. There is no spin–orbit coupling, zero-point motion or temperature.", "known_errors": "The main method missed its check against published measurements, most of them taken from abstracts or at second hand: Griffith's toughness was off by 64% (1.3 MPa√m) at the median of 12 measured planes of metallic crystals, and too low in 9, as plastic flow adds to the real one, and the order was right in 60% of the pairs whose measurements differ by over 30%. The plane of lowest toughness was one that is seen to cleave most readily in 36 of 47 crystals. In a sample of planes, a finer k-mesh or a thicker slab moved the work by under 1%, but by 3% where a face reconstructs deeply. Single points in a second code, our DFT code, on the same structures gave most works within 2%, and all within about 4%. With dispersion a slab still attracts its images: twice the vacuum raised such functionals' works by up to 0.013 J/m², which is 3% of a layered crystal's. A harder search of the wider cells was then added wherever a wider form competes, except in metallic elements, but such a plane may have a still lower one. The traction is that of the cut of the lowest rigid work, and on the learned potential another cut's peak is over 10% lower in 4% of planes.", "rigid_work_of_separation_J_per_m2": {"r2SCAN": 4.84, "PBEsol": 5.08, "RPBE": 4.39, "r2SCAN+rVV10": 5.19}, "relaxed_work_of_separation_J_per_m2": {"r2SCAN": 4.62, "PBEsol": 4.88, "RPBE": 4.17, "r2SCAN+rVV10": 4.98}, "relaxed_work_of_separation_in_a_wider_cell_J_per_m2": {"r2SCAN": 4.39, "PBEsol": 4.65, "RPBE": 3.99, "r2SCAN+rVV10": 4.76}, "agreement_on_the_lowest_work": "The methods span 0.77 J/m², or 17% of their mean size.", "peak_traction_GPa": {"r2SCAN": 40.4, "PBEsol": 39.1, "RPBE": 36.5, "r2SCAN+rVV10": 40.7}, "agreement_on_the_traction": "The methods span 4.2 GPa, or 11% of their mean size.", "opening_at_the_peak_r2SCAN_ang": 0.6, "Griffith_toughness_r2SCAN_MPa_sqrt_m": [1.24, 1.26], "stiffness_along_the_normal_r2SCAN_GPa": 362, "cut": {"bonds_broken_in_the_cell": "6 Be–Be of 2.21 Å, 4 Be–Be of 2.26 Å", "outermost_atoms": "1 Be on both faces", "gap_between_its_atomic_planes_ang": 0.44, "bonds_broken_per_nm2": 83.3, "rigid_work_per_broken_bond_r2SCAN_eV": 0.36}, "perfect_crystal_r2SCAN": {"space_group": "P6_3/mmc (194)", "conventional_cell_to_which_the_indices_refer": {"a_ang": 2.263, "c_ang": 3.57, "gamma": 120.0}, "atoms": [{"element": "Be", "neighbours_ang": "6 Be at 2.212, 6 Be at 2.263"}]}, "rigid_opening_r2SCAN": {"columns": ["opening_ang", "energy_J_per_m2", "traction_GPa"], "rows": ["0 | 0.0 | 0.0", "0.15 | 0.166 | 20.5", "0.3 | 0.573 | 32.7", "0.45 | 1.114 | 38.7", "0.6 | 1.709 | 40.4", "0.8 | 2.495 | 37.2", "1.05 | 3.295 | 25.7", "1.4 | 3.932 | 12.1", "1.9 | 4.333 | 5.62", "2.6 | 4.61 | 2.65", "3.6 | 4.77 | 0.9", "apart | 4.836 | –"]}, "starts_on_the_coarser_mesh_r2SCAN": [{"start": "the rigid cut", "work_J_per_m2": 4.62, "ended": "as the one given"}, {"start": "the rigid cut", "cut": {"bonds_broken_in_the_cell": "6 Be–Be of 2.21 Å, 4 Be–Be of 2.26 Å", "outermost_atoms": "1 Be on both faces", "gap_between_its_atomic_planes_ang": 0.88}, "work_J_per_m2": 4.95}, {"start": "the rigid cut", "cut": {"bonds_broken_in_the_cell": "8 Be–Be of 2.21 Å, 4 Be–Be of 2.26 Å", "outermost_atoms": "1 Be on both faces", "shape": "the sides interlock by 0.44 Å"}, "work_J_per_m2": 5.06}, {"start": "a shake of the best", "work_J_per_m2": 4.62}, {"start": "the potential's lowest", "cells": 2, "work_J_per_m2": 4.4}, {"start": "the potential's lowest", "cells": 2, "cut": "another, which is stepped", "work_J_per_m2": 4.39, "ended": "as the one given"}], "relaxed_slab_r2SCAN": {"work_function_eV": 4.94, "outermost_atoms_of_either_face": [{"element": "Be", "depth_ang": 0.0, "moved_outwards_ang": -0.07, "moved_sideways_ang": 0.05, "neighbours_ang": "2 Be at 2.129, 2 Be at 2.173, 1 Be at 2.188, 2 Be at 2.263"}, {"element": "Be", "depth_ang": 0.75, "moved_outwards_ang": 0.06, "moved_sideways_ang": 0.09, "neighbours_ang": "2 Be at 2.129, 2 Be at 2.222, 2 Be at 2.263, 1 Be at 2.287, 2 Be at 2.312"}, {"element": "Be", "depth_ang": 1.2, "moved_outwards_ang": 0.05, "moved_sideways_ang": 0.02, "neighbours_ang": "2 Be at 2.173, 2 Be at 2.219, 2 Be at 2.241, 2 Be at 2.263, 2 Be at 2.282"}, {"element": "Be", "depth_ang": 2.18, "moved_outwards_ang": -0.05, "moved_sideways_ang": 0.07, "neighbours_ang": "3 Be at 2.189, 4 Be at 2.219, 1 Be at 2.242, 2 Be at 2.263, 2 Be at 2.312"}, {"element": "Be", "depth_ang": 2.48, "moved_outwards_ang": 0.09, "moved_sideways_ang": 0.01, "neighbours_ang": "2 Be at 2.222, 5 Be at 2.242, 2 Be at 2.263, 3 Be at 2.296"}], "structure": {"cell_ang": [[2.263, 0.0, 0.0], [0.0, 5.302, 0.0], [0.0, 0.0, 27.9]], "atoms_ang": ["Be 0.000 -0.417 6.319", "Be -1.132 1.225 7.065", "Be 1.132 -1.834 7.515", "Be 0.000 -0.196 8.495", "Be 2.263 -3.277 8.803", "Be 1.132 -1.606 9.782", "Be 3.395 -4.710 10.195", "Be 2.263 -3.029 11.086", "Be 4.526 -6.166 11.527", "Be 3.395 -4.476 12.408", "Be 5.658 -7.610 12.848", "Be 4.526 -5.925 13.728", "Be 6.789 -9.059 14.168", "Be 5.658 -7.374 15.048", "Be 7.921 -10.508 15.488", "Be 6.789 -8.819 16.369", "Be 9.052 -11.955 16.811", "Be 7.921 -10.275 17.701", "Be 10.184 -13.378 18.114", "Be 9.052 -11.707 19.093", "Be 11.315 -14.788 19.401", "Be 10.184 -13.150 20.381", "Be 12.447 -16.209 20.831", "Be 11.315 -14.567 21.577"]}}, "slab_in_the_wider_cell_r2SCAN": {"cell": "2.26 × 10.60 Å", "sort": "a reconstruction of the same cut, though it was reached from a stepped one", "work_function_eV": 4.83, "outermost_atoms_of_either_face": [{"element": "Be", "depth_ang": 0.0, "neighbours_ang": "4 Be at 2.123, 3 Be at 2.266"}, {"element": "Be", "depth_ang": 0.23, "neighbours_ang": "2 Be at 2.176, 3 Be at 2.189, 3 Be at 2.266"}, {"element": "Be", "depth_ang": 0.94, "neighbours_ang": "2 Be at 2.122, 2 Be at 2.196, 2 Be at 2.263, 2 Be at 2.297, 1 Be at 2.538"}, {"element": "Be", "depth_ang": 0.96, "neighbours_ang": "2 Be at 2.187, 2 Be at 2.243, 2 Be at 2.263, 1 Be at 2.279, 2 Be at 2.305"}, {"element": "Be", "depth_ang": 1.47, "neighbours_ang": "2 Be at 2.167, 3 Be at 2.225, 2 Be at 2.263, 1 Be at 2.279"}], "structure": {"cell_ang": [[2.263, 0.0, 0.0], [0.0, 10.603, 0.0], [0.0, 0.0, 28.8]], "atoms_ang": ["Be 0.000 2.573 6.528", "Be -1.131 6.556 7.489", "Be -1.131 -1.826 7.999", "Be 0.000 4.834 6.755", "Be -1.131 1.044 7.469", "Be -2.263 5.153 8.927", "Be -2.263 -3.268 9.261", "Be -1.131 3.512 8.061", "Be -2.263 -0.202 8.880", "Be -3.394 3.685 10.232", "Be -3.394 -4.695 10.641", "Be -2.263 1.999 9.225", "Be -3.394 -1.599 10.212", "Be -4.526 2.265 11.529", "Be -4.526 -6.172 11.962", "Be -3.394 0.589 10.625", "Be -4.526 -3.026 11.530", "Be -5.658 0.825 12.848", "Be -5.658 -7.610 13.288", "Be -4.526 -0.857 11.960", "Be -5.658 -4.476 12.848", "Be -6.789 -0.624 14.167", "Be -6.789 -9.059 14.607", "Be -5.658 -2.308 13.288", "Be -6.789 -5.925 14.167", "Be -7.921 -2.073 15.487", "Be -7.921 -10.508 15.927", "Be -6.789 -3.757 14.607", "Be -7.921 -7.374 15.487", "Be -9.052 -3.524 16.814", "Be -9.052 -11.958 17.244", "Be -7.921 -5.206 15.927", "Be -9.052 -8.813 16.812", "Be -10.184 -4.970 18.150", "Be -10.184 -13.386 18.563", "Be -9.052 -6.646 17.246", "Be -10.184 -10.290 18.134", "Be -11.315 -6.380 19.550", "Be -11.315 -14.783 19.895", "Be -10.184 -8.066 18.543", "Be -11.315 -11.717 19.513", "Be -12.447 -7.893 20.714", "Be -12.447 -16.028 21.306", "Be -11.315 -9.534 19.848", "Be -12.447 -13.158 20.776", "Be -13.578 -9.215 22.019", "Be -13.578 -17.557 22.247", "Be -12.447 -10.937 21.285"]}}, "run_times": ["r²SCAN relaxation of the crystal, in VASP (2 atoms): 192 s on 16 vCPUs (AMD EPYC).", "a search of cuts and their faces on the learned potential PET-MAD (24 atoms): 219 s on 16 vCPUs (Intel Xeon).", "r²SCAN relaxation of a slab, in VASP, 6 runs (24 to 48 atoms): 192 to 638 s each on 32 vCPUs (AMD EPYC, Intel Xeon).", "r²SCAN relaxation of a slab, from a shake, in VASP (24 atoms): 388 s on 32 vCPUs (AMD EPYC).", "r²SCAN single point of a slab, in VASP, 7 runs (24 to 48 atoms): 85 to 922 s each on 32 vCPUs (AMD EPYC, Intel Xeon).", "r²SCAN single point of the closed cell, in VASP (24 atoms): 389 s on 32 vCPUs (Intel Xeon).", "r²SCAN single point of a partly opened cut, in VASP, 10 runs (24 atoms): 330 to 632 s each on 32 vCPUs (AMD EPYC, Intel Xeon).", "PBEsol relaxation of the crystal, in VASP (2 atoms): 51 s on 16 vCPUs (Intel Xeon).", "PBEsol single point of the closed cell, in VASP (24 atoms): 243 s on 32 vCPUs (AMD EPYC).", "PBEsol single point of a slab, in VASP, 4 runs (24 to 48 atoms): 107 to 503 s each on 32 vCPUs (AMD EPYC).", "PBEsol single point of a partly opened cut, in VASP (24 atoms): 385 s on 32 vCPUs (AMD EPYC).", "RPBE relaxation of the crystal, in VASP (2 atoms): 50 s on 16 vCPUs (AMD EPYC).", "RPBE single point of the closed cell, in VASP (24 atoms): 172 s on 32 vCPUs (AMD EPYC).", "RPBE single point of a slab, in VASP, 4 runs (24 to 48 atoms): 123 to 655 s each on 32 vCPUs (AMD EPYC).", "RPBE single point of a partly opened cut, in VASP (24 atoms): 317 s on 32 vCPUs (AMD EPYC).", "r²SCAN+rVV10 single point of the closed cell, in VASP (24 atoms): 315 s on 32 vCPUs (AMD EPYC).", "r²SCAN+rVV10 single point of a slab, in VASP, 4 runs (24 to 48 atoms): 292 to 1,194 s each on 32 vCPUs (AMD EPYC, Intel Xeon).", "r²SCAN+rVV10 single point of a partly opened cut, in VASP (24 atoms): 567 s on 32 vCPUs (Intel Xeon).", "a search of faces in a wider cell on the learned potential PET-MAD, 3 runs (48 atoms): 385 to 430 s each on 16 vCPUs (AMD EPYC, Intel Xeon).", "r²SCAN phonons and stiffness of the unstrained crystal, in VASP (36 atoms): 1,827 s on 32 vCPUs (AMD EPYC)."]}